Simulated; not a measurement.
{"formula": "NaSiBO4", "space_group": "P6_3", "property": "Pockels effect", "method": {"name": "r²SCAN perturbation theory for χ⁽²⁾, the Raman tensors, the Born charges and the vibrations at Γ, in a clamped cell at 0 K and at low optical frequency", "program": "The DFT code, with our own scripts for combining those by Veithen, Gonze and Ghosez's formula", "known_error": "In our tests on ten bulk crystals with gaps over 1.5 eV in r²SCAN, a main entry was typically 16% from the measured one and 0.6 to 1.3 times it, but three or four times off against films of AlN and GaN, and other entries were rougher."}, "notes": ["r is in Voigt's notation, with x along a and z along c. Symmetry gives the entries that aren't listed, and all change sign in the inverted crystal.", "Each largest value is over all polarisations of the light and directions of the field. The field's sense, which isn't given, is the one that makes r positive, and its parts' signs follow that.", "A field E changes the refractive index n by −n³rE/2.", "The remaining notes are on the crystal's structure and ground state.", "A real form can lie above another if it is made at high pressure or temperature. DFT can also misrank two forms, as r²SCAN puts rutile above anatase, and hcp Co above bcc.", "The gap in r²SCAN is typically 20 to 30% too narrow, by our tests."], "caution": "The crystal's structure or ground state is in some doubt; see the notes after the results.", "values": {"largest_r_pm_per_V": 0.37, "largest_n3r_pm_per_V": 1.5, "largest_n3r_over_the_permittivity_along_the_field_pm_per_V": 0.23, "of_the_largest_r": {"light_polarised": "at θ = 90° from z, at any φ", "field": "along c", "electrons_part_pm_per_V": -0.05, "ions_part_pm_per_V": 0.42, "clamped_permittivity_along_the_field": 6.67, "vibrations_that_give_most": [{"frequency_cm-1": 467, "part_pm_per_V": 0.31, "kinetic_energy": "84% on O and 12% on Si"}, {"frequency_cm-1": 188, "part_pm_per_V": 0.16, "kinetic_energy": "84% on Na and 11% on O"}, {"frequency_cm-1": 948, "part_pm_per_V": -0.16, "kinetic_energy": "66% on O, 22% on Si and 12% on B"}]}, "r_pm_per_V": {"r13": -0.37, "r51": -0.16, "r41": 0.09, "r33": -0.03}, "electrons_parts_pm_per_V": {"r13": 0.05, "r51": 0.05, "r41": 0.0, "r33": -0.05}, "ions_parts_pm_per_V": {"r13": -0.42, "r51": -0.21, "r41": 0.09, "r33": 0.02}, "refractive_indices_for_light_polarised": {"across c": 1.594, "along c": 1.588}}, "measured": ["Measured on NaBSiO4 (isometric): refractive index 1.572 (at 589 nm)."], "structure": {"cell": {"a": 8.031, "c": 7.693}, "sites": [["Na", "2a", 0, 0, 0], ["Na", "2b", "1/3", "2/3", 0.0326], ["Na", "2b", "1/3", "2/3", 0.464], ["Si", "6c", 0.0221, 0.339, 0.7187], ["B", "6c", 0.0184, 0.3383, 0.3387], ["O", "6c", 0.0731, 0.5295, 0.2642], ["O", "6c", 0.0933, 0.3677, 0.5184], ["O", "6c", 0.1127, 0.2521, 0.2401], ["O", "6c", 0.1903, 0.7902, 0.8401]], "relaxed_in": "r²SCAN", "starting_structure": "a calculated one from the Materials Project"}, "ground_state": {"method": "r²SCAN", "program": "dft", "energy_above_hull_meV_per_atom": 9, "magnetic_order": "none"}, "notes_on_the_results": {"notes": ["The electrons' response keeps r²SCAN's own gap, which is about 6.3 eV on its k-mesh, though a mesh can miss the band edges. The cell is clamped, as above its acoustic resonances, so the part that a piezoelectric strain adds is left out.", "The product n³r is largest for about the same light and field as r.", "The ratio of n³r to the clamped permittivity along the field is largest for about the same light and field as r.", "The remaining notes are on the crystal's structure and ground state.", "The crystal lies 9 meV per atom above another structure of this formula, in space group P2_1/c."]}, "run_times": {"this_property": ["r²SCAN DFPT Raman tensors and χ⁽²⁾ with their ground state (42 atoms, 2×2×2 k-mesh, 3×3×3 k-mesh for the density and further k-points of its own for the field's response): 1.9 min on 16 vCPUs (Intel Xeon).", "r²SCAN DFPT Γ-point phonons, permittivity and Born charges with their ground state (42 atoms, 3×3×3 k-mesh): 9.8 min on 16 vCPUs (AMD EPYC).", "Together these used 3.1 vCPU-hours."]}}